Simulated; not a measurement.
{"series": "Guests in place of Al at the Σ7 (321)[-111] symmetric tilt boundary of NiAl (CsCl type)", "what_changes": "the guest", "about": "These values are gathered from the members' own records, and the series may have further members that aren't given here. A pair of members is compared in the methods that have both. The methods disagree on it if two put it in opposite orders, each by more than any stated margin, and it's otherwise too close to tell if one is within that margin. Signs are counted likewise. A percentage is null where the mean size is within the margin. Agreement between methods doesn't show that they're right.", "quantities": [{"quantity": "segregation energy, in eV: the guest's lowest form at the boundary less its lowest in the bulk, so negative where it's bound", "methods_and_checks": [{"for": ["Si in place of Al", "P in place of Al", "S in place of Al", "Cl in place of Al", "Ti in place of Al", "Ni in place of Al", "Cu in place of Al", "Ru in place of Al", "W in place of Al"], "about": "r²SCAN relaxations, from a learned potential's search, with the other methods as single points on those structures, scaled to their own lattices. They're at 0 K, with one guest in a small periodic cell. A guest is kept to its named sort of site, in the bulk too, though it may prefer another. In our tests on 6 cases in conducting compounds, twice the area moved the lowest segregation energy by 0.03 eV on average (3% of the mean size, and at most 0.05 eV), and the change in the work of separation by 0.02 eV on average (2% of the mean size, and at most 0.03 eV). Harder searches on other potentials found a form over 0.05 eV lower, in the bulk or at the boundary, in 1 of 20 random cases, and on the faces in 1 of 20. The wider cells were of NiAl, RuAl and TiN, the searches were in those, ZrN and TaN, and neither had a silicide or an antisite. Too few measurements could be compared to pass or fail our segregation energies in conducting compounds. Against the only one, a loosely measured free energy in NiAl, r²SCAN bound the guest too strongly, by 438% of the measured size."}, {"for": ["Mn in place of Al", "Co in place of Al"], "about": "r²SCAN relaxations, from a learned potential's search, with the other methods as single points on those structures, scaled to their own lattices. They're at 0 K, with one guest in a small periodic cell. A guest is kept to its named sort of site, in the bulk too, though it may prefer another. In our tests on 6 cases in conducting compounds, twice the area moved the lowest segregation energy by 0.03 eV on average (3% of the mean size, and at most 0.05 eV), and the change in the work of separation by 0.02 eV on average (2% of the mean size, and at most 0.03 eV). Harder searches on other potentials found a form over 0.05 eV lower, in the bulk or at the boundary, in 1 of 20 random cases, and on the faces in 1 of 20. The wider cells were of NiAl, RuAl and TiN, the searches were in those, ZrN and TaN, and neither had a silicide or an antisite. Too few measurements could be compared to pass or fail our segregation energies in conducting compounds. Against the only one, a loosely measured free energy in NiAl, r²SCAN bound the guest too strongly, by 438% of the measured size."}], "members": [{"member": "Si in place of Al", "r²SCAN": -0.53, "PBEsol": -0.49, "RPBE": -0.48}, {"member": "P in place of Al", "r²SCAN": -1.02, "PBEsol": -0.93, "RPBE": -0.89}, {"member": "S in place of Al", "r²SCAN": -1.24, "PBEsol": -1.02, "RPBE": -0.96}, {"member": "Cl in place of Al", "r²SCAN": -1.68, "PBEsol": -1.36, "RPBE": -1.42}, {"member": "Ti in place of Al", "r²SCAN": -0.35, "PBEsol": -0.28, "RPBE": -0.28}, {"member": "Mn in place of Al", "r²SCAN": -0.22, "PBEsol": -0.1, "RPBE": -0.15}, {"member": "Co in place of Al"}, {"member": "Ni in place of Al", "r²SCAN": -0.52, "PBEsol": -0.5, "RPBE": -0.46}, {"member": "Cu in place of Al", "r²SCAN": -0.37, "RPBE": -0.32}, {"member": "Ru in place of Al", "r²SCAN": -0.62, "PBEsol": -0.54, "RPBE": -0.48}, {"member": "W in place of Al", "r²SCAN": -0.44, "PBEsol": -0.39}]}, {"quantity": "change in the ideal work of separation, in eV for each guest, when the boundary is parted into two free faces, with the guest in its lowest form on or just under either face", "methods_and_checks": [{"for": ["Si in place of Al", "P in place of Al", "S in place of Al", "Cl in place of Al", "Ti in place of Al", "Ni in place of Al", "Cu in place of Al", "Ru in place of Al", "W in place of Al"], "about": "r²SCAN relaxations, from a learned potential's search, with the other methods as single points on those structures, scaled to their own lattices. They're at 0 K, with one guest in a small periodic cell. A guest is kept to its named sort of site, in the bulk too, though it may prefer another. In our tests on 6 cases in conducting compounds, twice the area moved the lowest segregation energy by 0.03 eV on average (3% of the mean size, and at most 0.05 eV), and the change in the work of separation by 0.02 eV on average (2% of the mean size, and at most 0.03 eV). Harder searches on other potentials found a form over 0.05 eV lower, in the bulk or at the boundary, in 1 of 20 random cases, and on the faces in 1 of 20. The wider cells were of NiAl, RuAl and TiN, the searches were in those, ZrN and TaN, and neither had a silicide or an antisite. Too few measurements could be compared to pass or fail our changes to cohesion in conducting compounds. r²SCAN had the right sign for 0 of 2 guests that mechanical tests find to strengthen NiAl's boundaries, or for 2 of 2 with the guest left where the cut finds it. No other compound was checked."}, {"for": ["Mn in place of Al", "Co in place of Al"], "about": "r²SCAN relaxations, from a learned potential's search, with the other methods as single points on those structures, scaled to their own lattices. They're at 0 K, with one guest in a small periodic cell. A guest is kept to its named sort of site, in the bulk too, though it may prefer another. In our tests on 6 cases in conducting compounds, twice the area moved the lowest segregation energy by 0.03 eV on average (3% of the mean size, and at most 0.05 eV), and the change in the work of separation by 0.02 eV on average (2% of the mean size, and at most 0.03 eV). Harder searches on other potentials found a form over 0.05 eV lower, in the bulk or at the boundary, in 1 of 20 random cases, and on the faces in 1 of 20. The wider cells were of NiAl, RuAl and TiN, the searches were in those, ZrN and TaN, and neither had a silicide or an antisite. Too few measurements could be compared to pass or fail our changes to cohesion in conducting compounds. r²SCAN had the right sign for 0 of 2 guests that mechanical tests find to strengthen NiAl's boundaries, or for 2 of 2 with the guest left where the cut finds it. No other compound was checked."}], "members": [{"member": "Si in place of Al", "r²SCAN": 0.04, "PBEsol": 0.1, "RPBE": -0.02}, {"member": "P in place of Al", "r²SCAN": -0.76, "PBEsol": -0.59, "RPBE": -0.78}, {"member": "S in place of Al", "r²SCAN": -1.84, "PBEsol": -1.68, "RPBE": -1.75}, {"member": "Cl in place of Al", "r²SCAN": -3.39, "PBEsol": -3.08, "RPBE": -3.29}, {"member": "Ti in place of Al", "r²SCAN": 0.12, "PBEsol": 0.06, "RPBE": 0.07}, {"member": "Mn in place of Al", "r²SCAN": 0.18, "PBEsol": 0.2, "RPBE": 0.19}, {"member": "Co in place of Al"}, {"member": "Ni in place of Al", "r²SCAN": 0.58, "PBEsol": 0.56, "RPBE": 0.53}, {"member": "Cu in place of Al", "r²SCAN": 0.4, "PBEsol": 0.44, "RPBE": 0.22}, {"member": "Ru in place of Al", "r²SCAN": 0.33, "PBEsol": 0.35}, {"member": "W in place of Al", "r²SCAN": 0.09, "PBEsol": 0.1, "RPBE": 0.07}]}]}